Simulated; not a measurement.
{"formula": "Cd2SeS", "space_group": "P-4m2", "property": "self-trapping of a carrier as a small polaron", "of": {"carrier": "hole"}, "method": {"name": "r²SCAN+rVV10 supercell at one k-point, searched from several distortions in PBEsol, with the carrier's self-interaction avoided by taking its energy from an orbital of the distorted, neutral cell and its forces from a run with a twentieth of it", "program": "VASP 6.6.1, with our DFT code for the permittivities", "known_error": "In 34 cases in oxides and halides, of which only three were free holes, it agreed with measurement on whether a carrier traps itself."}, "notes": ["The remaining notes are on the crystal's structure and ground state.", "The gap in r²SCAN+rVV10 is typically 20 to 30% too narrow, by our tests."], "caution": "Some of these results are doubtful; see the notes after them.", "values": {"trapping_energy_eV": 0.0}, "structure": {"cell": {"a": 4.226, "c": 5.973}, "sites": [["Cd", "2g", 0, 0.5, 0.2621], ["Se", "1a", 0, 0, 0], ["S", "1c", 0.5, 0.5, 0.5]], "relaxed_in": "r²SCAN+rVV10", "starting_structure": "a calculated one from the Open Quantum Materials Database"}, "ground_state": {"method": "r²SCAN+rVV10", "program": "our DFT code", "energy_above_hull_meV_per_atom": 7, "magnetic_order": "none"}, "notes_on_the_results": {"notes": ["The supercell has 48 atoms, and its images lie 11.2 Å apart. In that cell, at one mean-value k-point, away from Γ, VASP relaxed three starting distortions with PBEsol, in which none bound the hole, and then the likeliest of them with r²SCAN+rVV10. In r²SCAN+rVV10, at that k-point, the undistorted cell's highest filled orbital is 54% on Se, 28% on S and 18% on Cd, counting only what lies within spheres about the atoms.", "No self-trapped hole was found. From the likeliest starting structure it spread too far to count as localised in both functionals, even when the forces that it exerts on the atoms were artificially increased. So the trapping energy is given as 0. A large polaron, wider than the cell, isn't ruled out.", "A starting distortion around a single atom was calculated for Se and S, and for no other element. The valence-band top is mixed with Cd's 4d levels, which r²SCAN+rVV10 puts too high. That favours a free hole, so a hole that would trap itself may have been missed."]}, "run_times": {"this_property": ["Our DFT code, r²SCAN single point, 2 runs (4 atoms): 4 s (96 k-points) and 8 s (392 k-points) on 4 vCPUs (AMD EPYC).", "Our DFT code, r²SCAN single point with band energies, 2 runs (4 atoms, 96 k-points): 6 s (bands at 3 k-points) and 7 s (bands at 78 k-points) on 4 vCPUs (AMD EPYC).", "Our DFT code, r²SCAN DFPT Γ-point phonons, permittivity and Born charges with their ground state (4 atoms, 216 k-points, 1,000-point k-mesh for the density and further k-points of its own for the field's response): 3.3 min on 4 vCPUs (Intel Xeon)."]}}